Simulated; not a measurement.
{"formula": "CaAlSiO4F", "space_group": "C2/c", "property": "spin–orbit splittings at the band edges", "method": {"name": "r²SCAN with spin–orbit coupling", "program": "dft", "known_error": "In our tests on 11 semiconductors with no atom heavier than tellurium, r²SCAN's split-off energies were typically 5% under the measured ones (in Carrier and Wei, arXiv:cond-mat/0403409), while its gaps are usually too narrow, and its spin splittings have had only one test against measurement (Sakano et al., arXiv:1205.3005)."}, "notes": ["The bands, and so the gap, were made self-consistent with spin–orbit coupling, with no atom moved.", "The crystal has an inversion, which with time reversal keeps every level twofold, so no band's spins are split.", "The remaining notes are on the crystal's structure and ground state.", "The gap in r²SCAN is typically 20 to 30% too narrow, by our tests."], "structure": {"cell": {"a": 6.445, "b": 8.502, "c": 6.922, "beta": 114.81}, "sites": [["Ca", "4e", 0, 0.3357, 0.25], ["Al", "4a", 0, 0, 0], ["Si", "4e", 0, 0.6855, 0.25], ["O", "8f", 0.0981, 0.2054, 0.6113], ["O", "8f", 0.1959, 0.4345, 0.9076], ["F", "4e", 0, 0.0677, 0.25]], "relaxed_in": "r²SCAN", "starting_structure": "a measured one from the Crystallography Open Database"}, "values": {"r²SCAN_gap_without_the_coupling_eV": 6.18, "r²SCAN_gap_with_the_coupling_eV": 6.18, "valence_top_at": "Γ", "conduction_bottom_at": "Γ", "valence_spin_splitting_meV": 0, "valence_spin_splitting_coefficient_α_eV_Å": 0, "conduction_spin_splitting_meV": 0, "conduction_spin_splitting_coefficient_α_eV_Å": 0}, "ground_state": {"method": "r²SCAN", "program": "dft", "energy_above_hull_meV_per_atom": 0, "magnetic_order": "none"}, "notes_on_the_results": {"notes": ["Without the coupling, neither edge is a threefold level that lies clear of the other bands, so no split-off energy is given."]}, "run_times": {"this_property": ["r²SCAN+SOC single point with band energies (16 atoms, 63 k-points, with a search for the band edges): 61 s on 16 vCPUs (AMD EPYC)."]}}